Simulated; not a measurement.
{"formula": "Rb6Si10O23", "space_group": "Amm2", "property": "electric field gradients and quadrupole couplings", "method": {"name": "r²SCAN", "program": "dft", "known_error": "In our tests on 74 crystals, 83 quadrupole couplings of various elements lay typically 10% from the measured ones, and within 25% four times in five, though small ones can be far off."}, "notes": ["The gradients are for atoms at rest. Vzz is the tensor's principal value of largest size. A coupling is the size of eQVzz/h, for the isotope's tabulated quadrupole moment Q (Stone, IAEA, INDC(NDS)-0833, 2021). A site's number counts its element's sites in the structure's order.", "The remaining notes are on the crystal's structure and ground state.", "The gap in r²SCAN is typically 20 to 30% too narrow, by our tests."], "values": {"sites": {"Rb1": {"Vzz_1e21_V_per_m2": 3.1, "asymmetry": 0.63, "Vzz_axis": "along c (towards a neighbouring O)", "isotope": "87Rb", "quadrupole_coupling_size_MHz": 10.0, "highest_NQR_line_MHz": 5.33}, "Rb2": {"Vzz_1e21_V_per_m2": 4.78, "asymmetry": 0.16, "Vzz_axis": "along c", "isotope": "87Rb", "quadrupole_coupling_size_MHz": 15.4, "highest_NQR_line_MHz": 7.74}, "Rb3": {"Vzz_1e21_V_per_m2": 3.5, "asymmetry": 0.4, "Vzz_axis": "towards a neighbouring O", "isotope": "87Rb", "quadrupole_coupling_size_MHz": 11.3, "highest_NQR_line_MHz": 5.79}, "Rb4": {"Vzz_1e21_V_per_m2": 3.79, "asymmetry": 0.06, "Vzz_axis": "at 67° to its shortest bond (to O)", "isotope": "87Rb", "quadrupole_coupling_size_MHz": 12.2, "highest_NQR_line_MHz": 6.13}, "Si1": {"Vzz_1e21_V_per_m2": -4.99, "asymmetry": 0.08}, "Si2": {"Vzz_1e21_V_per_m2": -4.89, "asymmetry": 0.09}, "Si3": {"Vzz_1e21_V_per_m2": 0.83, "asymmetry": 0.46}, "O1": {"Vzz_1e21_V_per_m2": 9.24, "asymmetry": 0.07, "isotope": "17O", "quadrupole_coupling_size_MHz": 5.72, "highest_NQR_line_MHz": 1.71}, "O2": {"Vzz_1e21_V_per_m2": 3.68, "asymmetry": 0.28, "isotope": "17O", "quadrupole_coupling_size_MHz": 2.28, "highest_NQR_line_MHz": 0.674}, "O3": {"Vzz_1e21_V_per_m2": 8.11, "asymmetry": 0.28, "isotope": "17O", "quadrupole_coupling_size_MHz": 5.02, "highest_NQR_line_MHz": 1.48}, "O4": {"Vzz_1e21_V_per_m2": 8.13, "asymmetry": 0.23, "isotope": "17O", "quadrupole_coupling_size_MHz": 5.04, "highest_NQR_line_MHz": 1.49}, "O5": {"Vzz_1e21_V_per_m2": 7.75, "asymmetry": 0.41, "isotope": "17O", "quadrupole_coupling_size_MHz": 4.79, "highest_NQR_line_MHz": 1.4}, "O6": {"Vzz_1e21_V_per_m2": 3.63, "asymmetry": 0.19, "isotope": "17O", "quadrupole_coupling_size_MHz": 2.25, "highest_NQR_line_MHz": 0.669}, "O7": {"Vzz_1e21_V_per_m2": 8.59, "asymmetry": 0.15, "isotope": "17O", "quadrupole_coupling_size_MHz": 5.32, "highest_NQR_line_MHz": 1.59}, "O8": {"Vzz_1e21_V_per_m2": 7.8, "asymmetry": 0.45, "isotope": "17O", "quadrupole_coupling_size_MHz": 4.83, "highest_NQR_line_MHz": 1.4}}}, "structure": {"cell": {"a": 8.122, "b": 16.454, "c": 9.348}, "sites": [["Rb", "2a", 0, 0, 0.0034], ["Rb", "2b", 0.5, 0, 0], ["Rb", "4d", 0, 0.121, 0.6343], ["Rb", "4e", 0.5, 0.1195, 0.6353], ["Si", "4c", 0.2001, 0, 0.3566], ["Si", "8f", 0.1898, 0.204, 0.9429], ["Si", "8f", 0.3117, 0.1697, 0.238], ["O", "2a", 0, 0, 0.3388], ["O", "4c", 0.2589, 0, 0.5161], ["O", "4d", 0, 0.2304, 0.9049], ["O", "4e", 0.5, 0.1743, 0.1809], ["O", "8f", 0.1993, 0.2138, 0.119], ["O", "8f", 0.2434, 0.1196, 0.8805], ["O", "8f", 0.2625, 0.0758, 0.2554], ["O", "8f", 0.2981, 0.2165, 0.3891]], "relaxed_in": "r²SCAN", "starting_structure": "a calculated one from the Materials Project"}, "ground_state": {"method": "r²SCAN", "program": "dft", "energy_above_hull_meV_per_atom": 7, "magnetic_order": "none"}, "notes_on_the_results": {"notes": ["The remaining notes are on the crystal's structure and ground state.", "Another structure of this formula, a measured one (COD 1528018) in space group Amm2 too but with its atoms arranged differently, lies 6 meV per atom below the crystal."]}, "run_times": {"this_property": ["r²SCAN single point with electric field gradients (39 atoms, 72 k-points): 24 s on 16 vCPUs (AMD EPYC)."]}}